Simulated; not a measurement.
{"formula": "MgCu6Ga6", "space_group": "Immm", "property": "orbital make-up of the electronic states", "method": {"name": "r²SCAN, with Löwdin's projections of the states", "program": "our DFT code", "known_error": "In our tests on 61 crystals, our DFT code and VASP agreed within 0.05 eV on a centre and 1 point on a share nine times in ten, but another choice of orbitals often changes a share by 10 to 60% of itself, and typically moves a centre by 0.1 eV, or by 0.3 for an early metal's d and 0.7 for a metal's p."}, "notes": ["Our DFT code projects the states on free atoms' orbitals, made orthogonal by Löwdin's method, and our own script averages over energy, so counts and shares are approximate.", "A shell's centre is the mean energy of the middle 80% of its filled states, over all its element's atoms, and its marks are the means around their 10% and 90% points. Its count includes its share of the bonds, so a formally empty shell has one too.", "Energies are from the Fermi level, and states are counted down to −12 eV, or −17 for Ga 4s and Ga 4p. A shell may have gaps between its marks, so its centre is a mean and needn't be a level. Weight in a distant band can pull a mark far out, and the centre too.", "Densities of states are of both spins, and are converged to about 5%, except beside narrow peaks and in dips. Those at the Fermi level are averaged over about 0.1 eV, so beside a steep edge they take in its tail.", "The rest of the states lies in shells that aren't named, such as most elements' outer s, or in no orbital, as between the atoms. Most metals' empty p shells aren't projected on, so their neighbours' counts and shares take in part of that weight."], "structure": {"cell": {"a": 5.051, "b": 8.316, "c": 8.705}, "sites": [["Mg", "2a", 0, 0, 0], ["Cu", "4h", 0, 0.2582, 0.5], ["Cu", "8k", 0.25, 0.25, 0.25], ["Ga", "4g", 0, 0.3479, 0], ["Ga", "4i", 0, 0, 0.3425], ["Ga", "4j", 0.5, 0, 0.1786]], "relaxed_in": "r²SCAN", "starting_structure": "a calculated one from the Alexandria database"}, "values": {"filled_shells": {"Cu 3d": {"electrons_per_atom": 9.7, "centre_eV": -3.77, "lower_mark_eV": -5.0, "upper_mark_eV": -2.7}, "Ga 4s": {"electrons_per_atom": 1.3, "centre_eV": -6.6, "lower_mark_eV": -10.3, "upper_mark_eV": -1.6}, "Ga 4p": {"electrons_per_atom": 2.5, "centre_eV": -4.02, "lower_mark_eV": -8.7, "upper_mark_eV": -0.7}}, "states_at_the_fermi_level_per_eV_per_atom": 0.29, "mean_states_per_eV_per_atom_in_ranges_from_the_fermi_level": {"−1.5 to 0 eV": 0.3, "−0.3 to 0 eV": 0.33, "0 to 0.3 eV": 0.3, "0 to 1.5 eV": 0.24}, "shares_at_the_fermi_level_percent": {"Ga 4p": 54, "Cu 3d": 16, "Ga 4s": 14, "the rest": 15}, "states_at_the_fermi_level_per_eV_per_atom_of_its_element": {"Cu 3d": 0.1, "Ga 4s": 0.089, "Ga 4p": 0.34}}, "ground_state": {"method": "r²SCAN", "program": "our DFT code", "energy_above_hull_meV_per_atom": 25, "magnetic_order": "none"}, "notes_on_the_results": {"notes": ["Within 1.5 eV of the Fermi level the density of states, per eV and atom and averaged over about 0.1 eV, is highest (0.36) at the lower end of that range. Within 1.5 eV of the Fermi level it is lowest (0.19) at −0.65 eV."]}, "run_times": {"this_property": ["Our DFT code, r²SCAN single point with density of states (13 atoms, 8×8×8 k-mesh, 15×15×15 k-mesh for the density of states): 57 s on 16 vCPUs (AMD EPYC)."]}}